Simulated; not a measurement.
{"formula": "Hf6Si2P", "space_group": "P-62m", "property": "relaxed structure and formation energy", "method": {"name": "r²SCAN", "program": "dft", "known_error": "On alloys and other crystals with few anions or none in our tests, it missed measured formation enthalpies by 0.05 eV per atom and volumes by 1.5% on average. Its competing phases and elements may have used any of our builds. Put on one zero, their energies agreed within 0.13 meV per atom in nine of ten, but about one magnetic run in fifty ended in another state."}, "notes": ["A learned potential took the relaxation's first steps, and DFT finished it. No distortion of lower symmetry was looked for, except any that an order of spins or orbitals brings, so the crystal may be unstable against one.", "The values with spin–orbit coupling rest on a further run, with no atom moved. All the others leave it out.", "The hull is built from a list of measured and predicted phases of these elements, in the same method. Most of those were relaxed by a learned potential and then loosely by DFT, which in a few left the potential's cell as it was.", "In our tests the cohesive energies of 22 transition metals missed by 0.4 eV per atom on average, and a compound carries its elements' errors in proportion.", "The states at the Fermi level are averaged over about 0.1 eV.", "A label such as Hf1 counts that element's sites, in the structure's order.", "The formation energy is relative to hcp Hf, diamond Si and black P (measured enthalpies usually start from red P or else from white P, which lies higher).", "Our list of phases has no other structure of this formula, so none was compared."], "structure": {"cell": {"a": 7.202, "c": 3.695}, "sites": [["Hf", "3f", 0.2545, 0, 0], ["Hf", "3g", 0.5959, 0, 0.5], ["Si", "2c", "1/3", "2/3", 0], ["P", "1b", 0, 0, 0.5]], "relaxed_in": "r²SCAN", "before_relaxation": {"source": "a guess, made by putting other elements into a structure that a learned potential had relaxed, and scaling its cell", "space_group": "P-62m", "cell": {"a": 7.195, "c": 3.62}, "sites": [["Hf", "3f", 0.2555, 0, 0], ["Hf", "3g", 0.602, 0, 0.5], ["Si", "2c", "1/3", "2/3", 0], ["P", "1b", 0, 0, 0.5]]}}, "values": {"formation_energy_eV_per_atom": -0.851, "energy_above_hull_meV_per_atom": 40, "cohesive_energy_eV_per_atom": 6.51, "band_gap_eV": 0.0, "states_at_fermi_level_per_eV_per_atom": 0.22, "unenhanced_sommerfeld_coefficient_mJ_per_K2_per_mol_of_atoms": 0.51, "density_g_per_cm3": 11.59, "volume_Å3_per_atom": 18.44, "magnetic_order": "none", "formation_energy_with_spin_orbit_eV_per_atom": -0.854, "band_gap_with_spin_orbit_eV": 0.0, "states_at_fermi_level_with_spin_orbit_per_eV_per_atom": 0.22, "dimensions_of_bonding": 3, "is_polar": false, "nearest_neighbours_Å": {"Hf–P": 2.6, "Hf–Si": 2.73}, "neighbours": {"Hf1": "2 P at 2.60 Å, 2 Si at 2.73 Å and 10 Hf (8 at 3.08 to 3.17 and 2 at 3.69 Å)", "Hf2": "4 Si at 2.87 Å, 1 P at 2.91 Å and 12 Hf (6 at 3.08 to 3.15 and 6 at 3.69 to 3.79 Å)", "Si": "9 Hf (3 at 2.73 and 6 at 2.87 Å)", "P": "9 Hf (6 at 2.60 and 3 at 2.91 Å) [PHf₉ tricapped trigonal prism]"}, "shortest_distances_of_other_pairs_Å": {"Si–Si": 3.69}, "lowest_mixture_of_other_formulas": [{"formula": "Hf2Si", "space_group": "I4/mcm", "share_of_atoms": 0.667, "formation_energy_eV_per_atom": -0.789, "structure_is_from": "the Materials Project"}, {"formula": "Hf2P", "space_group": "Pnnm", "share_of_atoms": 0.333, "formation_energy_eV_per_atom": -1.096, "structure_is_from": "the Materials Project"}], "energy_above_that_mixture_meV_per_atom": 40}, "notes_on_the_results": {"notes": ["No lower state came from starting with parallel spins."]}, "run_times": {"relaxation_and_ground_state": ["The learned potential PET-MAD, first guess at the structure, which DFT may not use (9 atoms): 12 s on 4 vCPUs (Intel Xeon).", "r²SCAN single point, 5 runs (9 atoms): from 17 s (96 k-points, spin-polarised) to 40 s (637 k-points) on 4 vCPUs (Intel Xeon), summing to 2.4 min.", "r²SCAN relaxation (9 atoms, 250 k-points, 6 steps): 27 s on 4 vCPUs (Intel Xeon).", "r²SCAN single point with band energies (9 atoms, 396 k-points, bands at 132 k-points): 12 s on 16 vCPUs (AMD EPYC).", "r²SCAN single point with density of states (9 atoms, 128 k-points, 1,024-point k-mesh for the density of states): 37 s on 4 vCPUs (Intel Xeon).", "r²SCAN+SOC single point with density of states (9 atoms, 128 k-points, 1,024-point k-mesh for the density of states): 26 s on 16 vCPUs (AMD EPYC).", "Together these used 25 vCPU-minutes."]}}